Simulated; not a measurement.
{"property": "binding of a point defect to a dislocation", "host": "SiC", "host_structure": "4H", "dislocation": "basal 30° Shockley partial", "burgers_vector": "1/3⟨1-100⟩, 1.78 Å long", "line": "⟨11-20⟩", "glide_plane": "(0001)", "core": "Si core", "form": "glide set, with its core atoms paired along the line", "defect": "interstitial H", "series": ["Interstitials at the basal 30° Shockley partial (Si core) in 4H-SiC, by defect", "Interstitial H at the dislocations of 4H-SiC, by dislocation"], "definition": "The defect's energy in the perfect crystal less that at its best place found at the core, each over the same cell without it, so that a positive value means attraction. The defect is defined by the atoms added and removed, and may take any shape. The main value has the Fermi level at the middle of each method's own gap, and on each side the charge that HSE06 makes stable there, among those found. The cores' own bands keep their filling.", "cell": "A periodic cell of 896 atoms, 12.3 Å long along the line, has two straight dislocations of opposite sign, joined by a ribbon of single Shockley stacking fault. Each lies 17 Å from the nearest other, and the cell was strained to cancel its mean stress, except along the line. The two cores are chemically unlike. One dislocation takes the defect.", "method": "Plane-wave PAW DFT in our DFT code, at 0 K, with no vibrations or spin–orbit coupling. Every run has a cutoff of 330 eV (the middle of its fade, and below the program's default for many elements) and Gaussian smearing of 0.01 eV. r²SCAN relaxed the structures, at its own lattice. The values in HSE06 and a dielectric-dependent r²SCAN hybrid (15.1% exact exchange, which is 1/ε∞ in r²SCAN) are single points on those. Each supercell's energy follows our DFT code's search for lower electronic states, magnetic ones included. The reference is a perfect supercell of 896 atoms with the same length along the line. Forces are under 0.02 eV/Å, at the k-point (¼, ¼, ¼). Charged cells have Kumagai and Oba's correction, with r²SCAN's static permittivity (a mean of 10.0), and the two cells are aligned by the potential at the atoms farthest from the cores. A charge counts only where our own test finds its carriers bound to the defect, and not spread through the cell or along a core. A carrier that only a hybrid's own relaxation would trap is missed.", "search": "At the core the learned potential PET-MAD made 96 relaxations, from unlike hollows and other places and from random leaps. At each charge of the main search another learned potential relaxed 76 starts. DFT relaxed 30 structures: the lowest of those, and at other charges its own lowest and some with a bond opened, and some for their likeness to the crystal's best. The perfect crystal was searched likewise, with 24 in DFT.", "known_errors": "This kind of calculation missed its small check against measurements. In Si, r²SCAN binds neutral O 44% and neutral B 90% more strongly than measured, and neutral Au 53% more weakly, though measurements average over sites. A weaker check of sites, mostly against images of nitride alloys, passed with 9 of 10: in eight cases in GaN, AlN and diamond (four from one experiment) r²SCAN puts the solute on the observed side of the core, as its size alone would, and in GaN it picks the dislocation that gathers more Al, but not the one that gathers more Mg. Binding energies in other hosts, and the charge levels, are unchecked. In 15 repeats, a cell with 1.8 times the atoms changed r²SCAN's binding by 0.025 eV (3%) on average, and by up to 0.08 eV (20%) for a charged dopant in GaAs. In 5, a longer line changed it by 0.016 eV (1%) on average. In 29 random cases, two searches from different seeds, one twice as wide and neither with exchanges of atoms, gave main values within 0.05 eV in 25. For a vacancy and an interstitial in SiC they differed by 0.6 and 0.7 eV (19 and 66%). In 6 cases the energy at some charge differed by over 0.1 eV, so the other charges and the levels are less sure. On 67 bindings in 14 semiconductors, r²SCAN in VASP differed by 0.024 eV (2%) on average, and at most by 0.18 eV (43%), for Cu in InP. That leaves out five in which VASP ended in another spin state, and those in which it gave no value. In 58 tests of r²SCAN, PBEsol and RPBE on small cells, these settings gave forces within 0.5% of those at 600 eV with the default cores.", "doubts": ["Some of these results are doubtful; see the notes after them."], "charge": {"at_the_core": 1, "in_the_perfect_crystal": 1}, "binding_energy_eV": {"r²SCAN": 1.55, "HSE06": 1.43, "dielectric-dependent r²SCAN hybrid": 1.56}, "agreement": "All find attraction. They span 0.13 eV, or 9% of their mean size.", "by_charge": {"+3": {"r²SCAN at the core": "2 Si at 1.49–1.50 Å, 0.0 μB, but not stable while the clean core is neutral, so the core itself may hold these carriers", "r²SCAN in the perfect crystal": "leaves holes in a band"}, "+2": {"r²SCAN at the core": "2 Si at 1.50 Å, 1.0 μB, but not stable while the clean core is neutral, so the core itself may hold these carriers", "r²SCAN in the perfect crystal": "leaves holes in a band"}, "+1": {"r²SCAN at the core": "2 Si at 1.50–1.51 Å, 0.0 μB", "r²SCAN in the perfect crystal": "1 C at 1.11 Å, 0.0 μB", "binding_eV": {"r²SCAN": 1.55, "HSE06": 1.43}}, "0": {"r²SCAN at the core": "2 Si at 1.49–1.85 Å, 1.0 μB", "r²SCAN in the perfect crystal": "3 Si + 6 C at 1.89–2.26 Å, 1.0 μB", "binding_eV": {"r²SCAN": 1.33}}, "−1": {"r²SCAN at the core": "4 Si + 2 C at 1.75–2.18 Å, 0.0 μB", "r²SCAN in the perfect crystal": "4 Si at 1.78–1.81 Å, 0.0 μB", "binding_eV": {"r²SCAN": 0.27, "HSE06": 0.28}}, "−2": {"r²SCAN at the core": "leaves electrons in a band", "r²SCAN in the perfect crystal": "leaves electrons in a band"}, "−3": {"r²SCAN at the core": "leaves electrons in a band", "r²SCAN in the perfect crystal": "leaves electrons in a band"}}, "charge_levels": {"about": "Transitions between the charges that count, in eV above the perfect crystal's valence edge, so with no shallow, hydrogen-like ones. HSE06 has only the charges that r²SCAN makes stable, or nearly so, in or near its gap, at the core or in the crystal. The core's are given only within the window in which the clean core stays neutral, as judged by the clean array's bands and by opening a bond to trap two carriers.", "r²SCAN": {"crystal's_gap": 2.61, "in_the_perfect_crystal": {"+1/−1": 1.35}, "window": [0.44, 2.44], "at_the_core": {"+1/−1": 1.99}, "binding_eV_with_the_Fermi_level_at_the_window's_ends": [1.55, 0.27]}, "HSE06": {"crystal's_gap": 3.14, "in_the_perfect_crystal": {"+1/−1": 1.77}, "window": [0.72, 2.96], "at_the_core": {"+1/−1": 2.34}, "binding_eV_with_the_Fermi_level_at_the_window's_ends": [1.43, 0.28]}}, "by_place": {"about": "r²SCAN's binding at each unlike place that it relaxed, with the charge +1 there and in the perfect crystal.", "columns": ["x from the core's middle (Å)", "y", "the clean site's volume (% over the crystal's)", "nearest atoms", "binding (eV)"], "rows": [[0.0, 0.4, 4.7, "2 Si at 1.50–1.51 Å", 1.55], [-0.3, -2.5, 4.8, "1 C at 1.11 Å", 0.97], [-0.1, 0.4, 5.2, "1 Si at 1.45 Å", 0.93], [-0.3, -2.5, 4.9, "1 C at 1.11 Å", 0.92]]}, "structures_in_r²SCAN": {"about": "Of the main states. Atoms are given in Å from the guest, with z along the line, and at the core y normal to (0001). The crystal's nearest neighbours are 1.89 Å apart. An interstitial's clean site is the six nearest atoms of the clean cell. A Löwdin charge depends on its basis, and suits only a comparison of the two places.", "clean_core": {"period_ang": 6.16, "in_6.16_ang_of_line": {"rings_of_3_4_5_or_7_atoms": {"5": 3}, "atoms_without_their_four_usual_neighbours": {"Si bonded to 3 C and 1 Si": 2}}, "shortest_and_longest_bonds_ang": {"Si–C": [1.83, 1.99], "Si–Si": [2.36, 2.36]}, "least_and_greatest_bond_angle_deg": [91, 124]}, "at_the_core": {"ang_from_the_core's_middle": 0.4, "side": "the extra half-plane's (compressed)", "clean_site's_Voronoi_volume_percent_over_the_crystal's": 4.7, "electron's_potential_energy_at_the_clean_site_over_the_far_atoms'_eV": 0.17, "nearest_atoms": "2 Si at 1.50–1.51 Å", "host_atoms_that_moved_over_0.3_bonds": 2, "Lowdin_charge_e": -0.18, "moment_added_to_the_cell_muB": 0.0, "charge_correction_eV": 0.07, "atoms": ["H 0.00 0.00 0.00", "Si 0.08 0.02 1.50", "Si 0.01 0.02 -1.51", "C -1.61 -0.81 -1.30", "C 1.69 -0.81 1.29", "C 0.05 1.84 1.56", "C 0.03 1.84 -1.57", "Si -2.48 -0.15 0.26", "C -1.52 -0.78 1.86", "C 1.60 -0.80 -1.85", "Si 2.57 -0.17 -0.26", "Si 0.92 2.43 -0.03", "C -2.56 1.73 0.15", "C 2.63 1.72 -0.15", "Si -1.36 -2.67 -0.98", "Si 1.48 -2.69 0.97", "Si -1.74 2.41 -1.43", "C -0.37 -3.24 0.65"]}, "in_the_perfect_crystal": {"nearest_atoms": "1 C at 1.11 Å", "host_atoms_that_moved_over_0.3_bonds": 0, "Lowdin_charge_e": 0.27, "moment_added_to_the_cell_muB": 0.0, "charge_correction_eV": 0.07, "atoms": ["H 0.00 0.00 0.00", "C 1.11 0.10 0.00", "Si 0.25 0.82 -1.66", "Si 0.25 0.82 1.67", "C -1.51 0.15 -1.54", "C -1.51 0.15 1.55", "Si 1.17 -1.84 0.00", "Si -2.42 0.78 0.00", "Si -1.52 -1.76 -1.54", "Si -1.52 -1.76 1.55", "C 0.26 -2.39 -1.54", "C 0.26 -2.39 1.54", "Si 2.94 0.79 0.00", "C 0.26 2.67 -1.54", "C 0.26 2.67 1.55", "C 1.16 0.14 -3.11", "C 1.16 0.14 3.11", "Si -0.64 3.29 0.00", "C -2.40 -2.38 0.00"]}}, "notes_on_the_results": {"doubts": ["Atoms over two bonds from the defect moved by up to 0.7 Å, so the core has shifted or been rebuilt, and the value holds for one defect in each 12 Å of line."]}, "run_times": ["r²SCAN relaxation of the host alone in the dipole's cell, with a search for lower electronic states, in our DFT code (896 atoms): 552 s on 32 vCPUs (AMD EPYC).", "a search of a defect's sites and shapes, with the learned potential PET-MAD, 2 runs (896 atoms): 463 to 767 s each on 16 vCPUs (AMD EPYC, Intel Xeon).", "r²SCAN relaxation of the defect in the dipole's cell, with a search for lower electronic states, in our DFT code, 18 runs (897 atoms): 669 to 2,151 s each on 32 vCPUs (AMD EPYC, Intel Xeon).", "relaxations with a learned potential, and not DFT, 14 runs (897 atoms): 14 to 49 s each on one shared H100.", "r²SCAN relaxation of the defect in the dipole's cell, with a search for lower electronic states, in our DFT code, 12 runs (897 atoms): 33 to 87 s each on one H100.", "r²SCAN relaxation of the host after the guest has left, in the dipole's cell, with a search for lower electronic states, in our DFT code, 3 runs (896 atoms): 31 to 34 s each on one H100.", "HSE06 single point of the defect in the dipole's cell, with a search for lower electronic states, in our DFT code, 2 runs (897 atoms): 58 to 64 s each on one H200.", "HSE06 single point of the host alone in the dipole's cell, with a search for lower electronic states, in our DFT code (896 atoms): 57 s on one H200.", "HSE06 single point of the defect in the dipole's cell, with a search for lower electronic states, in our DFT code, 3 runs (897 atoms): 62 to 66 s each on one H100.", "r²SCAN relaxation of carriers that the clean core traps, in the dipole's cell, with a search for lower electronic states, in our DFT code, 2 runs (896 atoms): 548 to 551 s each on 32 vCPUs (AMD EPYC).", "HSE06 single point of carriers that the clean core traps, in the dipole's cell, with a search for lower electronic states, in our DFT code (896 atoms): 56 s on one H200.", "dielectric-dependent r²SCAN hybrid single point of the defect in the dipole's cell, with a search for lower electronic states, in our DFT code (897 atoms): 87 s on one H100.", "dielectric-dependent r²SCAN hybrid single point of the host alone in the dipole's cell, with a search for lower electronic states, in our DFT code (896 atoms): 78 s on one H200.", "r²SCAN relaxation of the host alone in the perfect supercell, with a search for lower electronic states, in our DFT code (896 atoms): 455 s on 32 vCPUs (AMD EPYC).", "r²SCAN relaxation of the defect in the perfect supercell, with a search for lower electronic states, in our DFT code, 18 runs (897 atoms): 597 to 2,371 s each on 32 vCPUs (AMD EPYC, Intel Xeon).", "r²SCAN relaxation of the defect in the perfect supercell, with a search for lower electronic states, in our DFT code, 6 runs (897 atoms): 49 to 81 s each on one H100.", "HSE06 single point of the defect in the perfect supercell, with a search for lower electronic states, in our DFT code, 2 runs (897 atoms): 56 to 58 s each on one H200.", "HSE06 single point of the host alone in the perfect supercell, with a search for lower electronic states, in our DFT code (896 atoms): 61 s on one H200.", "dielectric-dependent r²SCAN hybrid single point of the defect in the perfect supercell, with a search for lower electronic states, in our DFT code (897 atoms): 80 s on one H200.", "dielectric-dependent r²SCAN hybrid single point of the host alone in the perfect supercell, with a search for lower electronic states, in our DFT code (896 atoms): 88 s on one H100."]}